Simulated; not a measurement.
{"formula": "BaGa2SiSe6", "space_group": "P1", "property": "orbital make-up of the electronic states", "method": {"name": "r²SCAN+rVV10, with Löwdin's projections of the states", "program": "our DFT code", "known_error": "In our tests on 61 crystals, our DFT code and VASP agreed within 0.05 eV on a centre and 1 point on a share nine times in ten, but another choice of orbitals often changes a share by 10 to 60% of itself, and typically moves a centre by 0.1 eV, or by 0.3 for an early metal's d and 0.7 for a metal's p."}, "notes": ["Our DFT code projects the states on free atoms' orbitals, made orthogonal by Löwdin's method, and our own script averages over energy, so counts and shares are approximate.", "A shell's centre is the mean energy of the middle 80% of its filled states, over all its element's atoms, and its marks are the means around their 10% and 90% points. Its count includes its share of the bonds, so a formally empty shell has one too.", "Energies are from the valence-band top, and states are counted down to −17 eV. A shell may have gaps between its marks, so its centre is a mean and needn't be a level. Weight in a distant band can pull a mark far out, and the centre too.", "The shares of the highest filled and the lowest empty state are means over any states that are degenerate with them. Those within 0.3 eV can differ, since a flatter band nearby can outweigh that state.", "The rest of the states lies in shells that aren't named, such as most elements' outer s, or in no orbital, as between the atoms. Most metals' empty p shells aren't projected on, so their neighbours' counts and shares take in part of that weight.", "The empty d shell of Ba is projected on for the shares, and not for the counts.", "The d shell of Ba is wide enough to take in part of the neighbours' states, so its weight in the filled states can be too high.", "These states are calculated without spin–orbit coupling, which would split Ba 5p and Se 4p.", "The remaining notes are on the crystal's structure and ground state.", "The gap in r²SCAN+rVV10 is typically 20 to 30% too narrow, by our tests."], "values": {"filled_shells": {"Ba 5p": {"electrons_per_atom": 6.0, "centre_eV": -12.79, "lower_mark_eV": -13.2, "upper_mark_eV": -12.3}, "Ga 4s": {"electrons_per_atom": 1.0, "centre_eV": -6.95, "lower_mark_eV": -13.1, "upper_mark_eV": -3.9}, "Ga 4p": {"electrons_per_atom": 1.8, "centre_eV": null, "lower_mark_eV": null, "upper_mark_eV": -1.3}, "Si 3p": {"electrons_per_atom": 2.3, "centre_eV": null, "lower_mark_eV": null, "upper_mark_eV": -2.2}, "Se 4p": {"electrons_per_atom": 4.6, "centre_eV": -2.09, "lower_mark_eV": -5.2, "upper_mark_eV": -0.4}}, "shares_within_0.3_eV_of_the_valence_band_top_percent": {"Se 4p": 92, "Ba 5d": 3, "Ga 4p": 2, "the rest": 3}, "shares_within_0.3_eV_of_the_conduction_band_bottom_percent": {"Se 4p": 23, "Ba 5d": 20, "Ga 4s": 20, "Ga 4p": 12, "Si 3p": 7, "the rest": 18}, "shares_of_the_highest_filled_state_percent": {"Se 4p": 93, "Ba 5d": 4, "Ga 4p": 1, "the rest": 2}, "shares_of_the_lowest_empty_state_percent": {"Ba 5d": 23, "Se 4p": 19, "Ga 4p": 17, "Ga 4s": 17, "Si 3p": 7, "the rest": 18}}, "structure": {"cell": {"a": 6.411, "b": 6.518, "c": 6.644, "alpha": 98.99, "beta": 103.7, "gamma": 98.1}, "sites": [["Ba", "1a", 0, 0, 0], ["Ga", "1a", 0.5352, 0.395, 0.8318], ["Ga", "1a", 0.7988, 0.5354, 0.423], ["Si", "1a", 0.3809, 0.8255, 0.5637], ["Se", "1a", 0.1252, 0.5983, 0.2958], ["Se", "1a", 0.244, 0.131, 0.5821], ["Se", "1a", 0.4367, 0.7412, 0.8892], ["Se", "1a", 0.5724, 0.2576, 0.1487], ["Se", "1a", 0.6999, 0.8804, 0.4719], ["Se", "1a", 0.8844, 0.4487, 0.7651]], "relaxed_in": "r²SCAN+rVV10", "starting_structure": "a calculated one from the Materials Project"}, "ground_state": {"method": "r²SCAN+rVV10", "program": "our DFT code", "energy_above_hull_meV_per_atom": 0, "magnetic_order": "none"}, "notes_on_the_results": {"notes": ["Part of Ga 4p lies far down, among the s bands, which pull its lower mark down to −12.9 eV, and can pull its centre too, which comes out at −5.41 eV, so neither is given as a value.", "Part of Si 3p lies far down, among the s bands, which pull its lower mark down to −12.8 eV, and can pull its centre too, which comes out at −5.78 eV, so neither is given as a value.", "The highest energy at which Ba 5p holds most of the states is −12.71 eV, with no empty range between that and the next filled states."]}, "run_times": {"this_property": ["Our DFT code, r²SCAN+rVV10 single point with density of states, 2 runs (10 atoms, 4×4×4 k-mesh, 9×9×9 k-mesh for the density of states): 77 s to 2.3 min each on 16 vCPUs.", "Of these, the runs added for the analysis of the shells (methods run: r²SCAN+rVV10) used 37 vCPU-minutes.", "Of these, the runs added for the analysis of the band edges (methods run: r²SCAN+rVV10) used 21 vCPU-minutes.", "A calculation may also rest on runs that weren't added for it."]}}